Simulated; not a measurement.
{"step": "cyclo[C(C(C)(CH3))CHCHC(CO)CHCH]* + O* → cyclo[C(C(C)(CH2))CHCHC(CO)CHCH]* + OH*", "face": "Ru(10-11)", "about": "Part of a network of reactions for the thermal atomic layer deposition of Ru on itself. The slab was cut from the crystal at rev-vdW-DF2's lattice (a = 2.711, c = 4.276 Å), and is 6.5 Å thick, with its lowest 50% of atoms held. In rev-vdW-DF2 its surface energy is 10% above that of the lowest face that was tried, (0001). In rev-vdW-DF2's tests of this slab with Cl, CO and an adatom, a finer k-mesh than the energies' moved an energy of adsorption by up to 0.02 eV (1.0%), a wider cell (where the site was the same) by 0.008 eV (0.4%), and more held layers by 0.09 eV (4.8%), where the percentages are of those energies' mean size.", "method": "Plane-wave PAW DFT in our DFT code. rev-vdW-DF2 made the structures and vibrations, from starts that learned potentials proposed, and r²SCAN+rVV10, optB88-vdW and RPBE are single points on those structures. optB88-vdW is close kin to rev-vdW-DF2, so their agreement shows little, and RPBE has no dispersion, so it binds large fragments too weakly. A star marks what is adsorbed. Each fragment is alone in its cell on a clean face, where a film that grows is crowded and rough. Energies are electronic, with no zero-point energy unless they say so. The slab is Ru96, with its lowest 48 atoms held, in a cell of 1.59 nm² by 25 Å, with a dipole correction. Its k-mesh is 2×2 shifted for structures and 2×2 shifted for energies, which are extrapolated from a Gaussian smearing of 0.2 eV. Each energy had a search for lower electronic states. rev-vdW-DF2's also tested for a magnet, and the other methods have spin only where it found one. Wavenumbers are with the slab held still, so by the reduced mass the stretch of a bond to one of its atoms is too low, by up to about half where that atom is much the lighter. Reactants and products are each at their lowest found, and apart, from runs that aren't among those timed here. Atoms count as bonded within 1.22 times the sum of their covalent radii plus 0.1 Å, and hollows of different stacking aren't told apart.", "search": "The learned potential PET-MAD began 18 scans and 40 guesses with the bonds half made, and refined the lowest, which it also tried at 24 other places. Another learned potential climbed from 32 copies of the lowest tops. DFT tried 4 of the lowest paths, and a lower one may exist. Moves between sites and conformers are taken to be faster than the step. One calculator jumped between all these structures, which is the likely cause of any warning on its trajectory's energy.", "known_errors": ["Against 15 barriers of small molecules on Ru, Rh, Ir and NiAl, derived from measurements (three are those of functionals that match molecular beams, one of them RPBE), the mean absolute error was 0.41 eV (46% of the mean size) in rev-vdW-DF2, 0.50 (55%) in r²SCAN+rVV10, 0.35 (39%) in optB88-vdW and 0.16 (18%) in RPBE. On average rev-vdW-DF2 put the 7 from the gas 0.56 eV (77%) too low, the 5 splittings on the surface 0.29 eV (31%) too low and the 3 recombinations 0.28 eV (22%) too high. In rev-vdW-DF2, 29 differences between them of over 0.2 eV (0.87 on average) were 58% off, and 86% had the right sign. So rev-vdW-DF2 missed our pass mark (0.2 eV and 25%, with differences under 50% off and 85% right in sign). RPBE met it. Trends between faces are barely tested. No measured case had a halogen, a precursor or a large ligand, or was on Mo or a silicide.", "A random 162 steps were searched again on PET-MAD alone, about three times as hard and from another seed. In rev-vdW-DF2 its top was over 0.1 eV lower (about 14% of a typical barrier) in 24, and that much higher in 11. Only 10 of the lower ones were converged saddles that lead to the products, and those were at most 0.5 eV lower.", "As a test of the program alone, VASP made r²SCAN+rVV10 single points on the same structures for 1099 steps of smaller fragments without spin. Its barriers differed from our DFT code's by a mean 0.004 eV (0.6% of their mean size), and by at most 0.03."], "outcome": "The top is a saddle that was converged on DFT's forces, with a negative curvature along its mode. DFT relaxations from its two sides gave the structures before and after it. Those could stop at 0.05 eV/Å, so either may be a shelf and no true minimum.", "top_above_the_reactants_eV": {"rev-vdW-DF2": 1.21, "r²SCAN+rVV10": 1.26, "optB88-vdW": 1.27, "RPBE": 1.36, "range": "0.15 eV, 12% of their mean size (0.06 eV without RPBE)"}, "reaction_energy_eV": {"rev-vdW-DF2": 0.26, "r²SCAN+rVV10": 0.12, "optB88-vdW": 0.39, "RPBE": 0.54, "range": "0.42 eV, 128% of their mean size (0.27 eV without RPBE)", "signs": "agree"}, "rates": {"about": "By transition-state theory, at kT/h over the highest in free energy of the top and the two sides, with no tunnelling, diffusion or count of equivalent paths. Where two fragments meet, a constant is per site, and is to be multiplied by both coverages. The adsorbate's atoms vibrate harmonically on a rigid slab, with imaginary modes and those under 50 cm⁻¹ raised to that, which understates the entropy of what is loosely bound.", "°C": [200, 300, 400], "forward": {"rev-vdW-DF2_zero_point_change_to_the_top_eV": -0.14, "rev-vdW-DF2_prefactor_over_the_top_at_300_°C_per_s": "4.5e+12", "log10_rate_constant_per_s": {"rev-vdW-DF2": [1.1, 3.2, 4.6], "r²SCAN+rVV10": [0.6, 2.8, 4.3], "optB88-vdW": [0.5, 2.7, 4.2], "RPBE": [-0.4, 1.9, 3.6], "range": [1.5, 1.3, 1.0], "range_without_RPBE": [0.6, 0.5, 0.4]}}, "backward": {"rev-vdW-DF2_zero_point_change_to_the_top_eV": -0.11, "rev-vdW-DF2_prefactor_over_the_top_at_300_°C_per_s": "5.9e+12", "log10_rate_constant_per_s": {"rev-vdW-DF2": [3.8, 5.4, 6.5], "r²SCAN+rVV10": [1.8, 3.7, 5.1], "optB88-vdW": [4.5, 6.0, 7.0], "RPBE": [5.2, 6.5, 7.5], "range": [3.4, 2.8, 2.4], "range_without_RPBE": [2.7, 2.3, 1.9]}}}, "in_rev-vdW-DF2": {"apart": {"cyclo[C(C(C)(CH3))CHCHC(CO)CHCH]*": "C to 3 Ru; C to 1 Ru (×6); C to 2 Ru; O to 2 Ru", "O*": "O to 3 Ru", "cyclo[C(C(C)(CH2))CHCHC(CO)CHCH]*": "C to 4 Ru; C to 2 Ru (×2); C to 1 Ru (×7); O to 2 Ru", "OH*": "O to 3 Ru"}, "along_the_path": {"before": {"eV_against_the_top_on_the_structures_mesh": -0.81, "parting_C3–H4_Å": 1.1, "forming_H4–O19_Å": 2.58, "bonded": "C to 4 Ru; C to 1 Ru (×7); C to 2 Ru; O to 2 Ru; O to 3 Ru"}, "top": {"eV_against_the_top_on_the_structures_mesh": 0.0, "parting_C3–H4_Å": 1.42, "forming_H4–O19_Å": 1.19, "bonded": "C to 4 Ru; C to 1 Ru (×6); C to 2 Ru; O to 2 Ru; O to 3 Ru"}, "after": {"eV_against_the_top_on_the_structures_mesh": -0.19, "parting_C3–H4_Å": 2.1, "forming_H4–O19_Å": 0.99, "bonded": "C to 4 Ru; C to 1 Ru (×6); C to 2 Ru; O to 2 Ru; O to 3 Ru"}}, "at_the_top": {"bonds_to_the_slab_Å": {"C1–Ru(s)": [2.1, 2.11, 2.15, 2.3], "C7–Ru(s)": [2.17], "C8–Ru(s)": [2.3], "C10–Ru(s)": [2.27], "C12–Ru(s)": [2.21], "C13–Ru(s)": [2.03, 2.22], "O14–Ru(s)": [2.13, 2.14], "C15–Ru(s)": [2.18], "C17–Ru(s)": [2.4], "O19–Ru(s)": [2.08, 2.09, 2.1]}, "own_bonds_Å": {"C1–C2": 1.46, "C2–C3": 1.4, "C2–C7": 1.5, "C7–C8": 1.44, "C8–C10": 1.45, "C10–C12": 1.44, "C12–C13": 1.46, "C13–O14": 1.36, "C12–C15": 1.46, "C7–C17": 1.46, "C15–C17": 1.42, "H4–O19": 1.19}, "bader_charge_e": -2.17, "bader_charges_e": {"C1": -0.57, "C2": 0.01, "C3": -0.16, "C7": -0.09, "C8": -0.1, "C10": -0.1, "C12": -0.06, "C13": 0.29, "O14": -1.02, "C15": -0.1, "C17": -0.08, "O19": -0.97}, "work_function_eV": {"clean": 5.2, "with_it": 4.56}, "d_band_centre_of_the_bonded_atoms_when_clean_eV": -1.37, "largest_move_of_a_slab_atom_Å": 0.17, "wavenumbers_cm-1": "1213i 126 157 199 231 274 286 288 298 314 350 360 368 396 413 434 470 483 503 560 578 592 604 624 646 660 700 742 789 814 821 845 924 940 962 1007 1022 1046 1096 1157 1209 1218 1231 1243 1280 1334 1356 1368 1387 1426 1489 3005 3055 3063 3066 3081 3102", "structure_Å": "C1 0.00 0.00 0.95; C2 0.50 0.53 2.22; C3 1.26 -0.16 3.16; H4 2.40 -0.37 2.33; H5 1.56 0.36 4.07; H6 1.06 -1.24 3.26; C7 0.31 2.02 2.17; C8 -1.05 2.47 2.07; H9 -1.84 1.78 2.37; C10 -1.36 3.88 1.99; H11 -2.37 4.22 2.26; C12 -0.28 4.83 1.92; C13 -0.50 6.11 1.26; O14 -1.62 6.85 1.49; C15 1.10 4.39 2.17; H16 1.79 5.13 2.59; C17 1.38 3.00 2.25; H18 2.37 2.67 2.60; O19 3.02 -0.58 1.34; Ru(s) 0.16 -1.75 -0.22; Ru(s) 1.94 0.28 -0.24; Ru(s) -0.12 1.94 0.04; Ru(s) -1.89 -0.14 0.04; Ru(s) -0.96 4.47 -0.16; Ru(s) 0.77 6.61 -0.23; Ru(s) -1.23 8.36 0.05; Ru(s) -3.06 6.16 0.07; Ru(s) 1.73 4.04 0.12; Ru(s) 2.80 -2.19 0.05; Ru(s) 4.55 -0.06 0.03"}}, "notes": ["Whatever has over nine atoms other than H is in a wider cell than the rest. Each energy is taken against its own cell's clean slab."], "run_times": ["a search for a fragment's poses with the learned potential PET-MAD (114 atoms): 1,123 s on 16 vCPUs (AMD EPYC).", "a search for a step's saddles with the learned potential PET-MAD (115 atoms): 1,473 s on 16 vCPUs (Intel Xeon).", "rev-vdW-DF2 search for a saddle and its ends in our DFT code, with the learned potential PET-MAD choosing the steps, 2 runs (115 atoms): 1,356 to 1,525 s each on 16 vCPUs (AMD EPYC, Intel Xeon).", "rev-vdW-DF2 relaxation of a slab in our DFT code (96 atoms): 107 s on 16 vCPUs (Intel Xeon).", "rev-vdW-DF2 single point on a slab in our DFT code, with a search for lower electronic states, 3 runs (96 to 115 atoms): 45 to 1,904 s each on 16 vCPUs (AMD EPYC, Intel Xeon).", "r²SCAN+rVV10 single point on a slab in our DFT code, with a search for lower electronic states, 2 runs (96 to 115 atoms): 391 to 422 s each on 16 vCPUs (Intel Xeon).", "optB88-vdW single point on a slab in our DFT code, with a search for lower electronic states, 2 runs (96 to 115 atoms): 58 to 127 s each on 16 vCPUs (AMD EPYC, Intel Xeon).", "RPBE single point on a slab in our DFT code, with a search for lower electronic states, 2 runs (96 to 115 atoms): 39 to 180 s each on 16 vCPUs (AMD EPYC, Intel Xeon).", "searches for saddles and their ends with a learned potential, and not DFT (115 atoms): 19 s on one shared H100.", "rev-vdW-DF2 force constants of an adsorbate by finite differences in our DFT code, 4 runs (115 atoms): 934 to 1,907 s each on 16 vCPUs (AMD EPYC, Intel Xeon)."]}